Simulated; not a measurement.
{"formula": "Y2CuZn", "space_group": "P4/mmm", "property": "Bader charges", "method": {"name": "r²SCAN, with Bader's analysis of the density", "program": "our DFT code", "known_error": "In our tests on over 100 crystals, our DFT code's and VASP's mean charges of an element differed by 0.01 e in the median, and by about 0.3 e at most, in perchlorates, where our DFT code's match a calculation with all the electrons."}, "notes": ["A Bader charge is not an oxidation state: in a salt it's usually smaller, and in an alloy it also counts how the atoms share the space.", "Our own script averages the atoms' charges, and gives any maximum of the density on a bond between two like atoms of a non-metal or metalloid to those atoms.", "Electrons between the atoms, as in an electride, count as an atom's unless the density has a maximum there."], "caution": "The crystal's structure or ground state is in some doubt; see the notes after the results.", "values": {"mean_charges_e": {"Y": 1.5, "Cu": -1.57, "Zn": -1.43}, "mean_basin_volumes_Å3": {"Y": 17.1, "Cu": 25.6, "Zn": 26.9}}, "structure": {"cell": {"a": 3.508, "c": 7.045}, "sites": [["Y", "2g", 0, 0, 0.2422], ["Cu", "1c", 0.5, 0.5, 0], ["Zn", "1d", 0.5, 0.5, 0.5]], "relaxed_in": "r²SCAN", "starting_structure": "a calculated one from the Alexandria database"}, "ground_state": {"method": "r²SCAN", "program": "our DFT code", "energy_above_hull_meV_per_atom": 13, "magnetic_order": "none"}, "notes_on_the_results": {"notes": ["The remaining notes are on the crystal's structure and ground state.", "Learned potentials relaxed some other structures of this formula and put them higher, and DFT didn't calculate them, so one may still be lower."]}, "run_times": {"this_property": ["Our DFT code, r²SCAN single point with Bader charges (4 atoms, 2,352 k-points): 17 s on 4 vCPUs (AMD EPYC)."]}}